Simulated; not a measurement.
{"formula": "BSb", "space_group": "F-43m", "property": "relaxed structure and ground state", "method": {"name": "LDA", "program": "dft", "in_general": "The crystal is relaxed with density functional theory in a plane-wave PAW code, using LDA, the local density approximation, with spin. DFT starts from a learned potential's guess (PET-MAD or PET-OMat) where that lies near the starting structure, and from the starting structure too where the guess goes far. A few collinear magnetic orders are tried wherever a moment survives, and the relaxation keeps the starting symmetry unless such an order lowers it. All this is at 0 K, for perfectly ordered crystals, without zero-point energy, spin–orbit coupling, a Hubbard U or long-range dispersion forces.", "caveats": ["Its PAW files were made for PBE, and in tests two programs' LDA formation energies typically differed by 0.01 eV per atom, and by 0.02 in oxides."]}, "structure": {"cell": {"a": 5.183}, "sites": [["B", "4a", 0, 0, 0], ["Sb", "4c", 0.25, 0.25, 0.25]], "relaxed_in": "LDA", "starting_structure": "a calculated one from the Materials Project", "before_relaxation": {"space_group": "F-43m", "cell": {"a": 5.282}, "sites": [["B", "4a", 0, 0, 0], ["Sb", "4c", 0.25, 0.25, 0.25]]}}, "values": {"volume_Å3_per_atom": 17.4, "density_g_per_cm3": 6.33, "formation_energy_eV_per_atom": 0.365, "band_gap_eV": 0.7, "least_direct_gap_eV": 2.89, "magnetic_order": "none"}, "notes_on_the_results": {"notes": ["Relaxed BSb: space group F-43m, 2 atoms in the primitive cell, 17.40 Å³ per atom, 6.33 g/cm³", "Neighbours: B has 4 Sb at 2.24 Å. Sb has 4 B at 2.24 Å [SbB₄ tetrahedron]. The shortest Sb–Sb distance is 3.66 Å.", "Formation energy: 0.365 eV per atom, from α-rhombohedral B (space group R-3m) and rhombohedral Sb (space group R-3m).", "Magnetism: no moments survive from a start with parallel spins.", "Band gap (LDA): 0.70 eV, indirect, from Γ to a point near k = (0.87, 0, 0). The least direct gap is 2.89 eV, at Γ. Here k is in the reciprocal axes of the conventional cell."]}, "run_times": {"this_calculation": ["The learned potential PET-MAD, first guess at the structure, which DFT may not use (2 atoms): 13 s on 4 vCPUs (AMD EPYC).", "LDA single point, 2 runs (2 atoms): 5 s (10×10×10 k-mesh) and 7 s (7×7×7 k-mesh, spin-polarised) on 4 vCPUs (Intel Xeon).", "LDA relaxation (2 atoms, 8×8×8 k-mesh, 4 steps): 8 s on 4 vCPUs (Intel Xeon).", "LDA single point with band energies, 3 runs (2 atoms, 9×9×9 k-mesh): from 5 s (bands at 8 k-points) to 9 s (bands at 6 k-points) on 4 vCPUs (Intel Xeon), summing to 22 s.", "Together these used 3.7 vCPU-minutes."]}}